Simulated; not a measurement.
{"formula": "SrZn2As2", "space_group": "P-3m1", "property": "point defect", "of": {"defect": "La on Sr's site"}, "method": {"name": "HSE06 supercell at one k-point, with the atoms held where r²SCAN left them after a search in PBEsol, and corrected for its size", "program": "VASP 6.6.1, with our DFT code for the band gap and the permittivities, and pydefect 0.10.1 for the correction", "known_error": "Twenty donors' levels were 0.13 eV from measured ones on average, but the eight deeper than 0.1 eV were 0.3 off and the worst 1.2."}, "notes": ["Charges from +1 to −1 were calculated, in a supercell of 50 atoms whose images lie 10.3 Å apart. There, at one mean-value k-point, away from Γ, VASP relaxed ten defect structures with PBEsol, and then, with r²SCAN, the best at each charge that the defect held. A relaxation stops, often at its first step in the second functional, once it is predicted to gain under 4 meV more in the first or 8 meV in the second, and that gain is counted. One that runs out of steps may have up to 50 meV left. The size correction (after Kumagai and Oba) uses a static permittivity of 17 to 20 by axis.", "Only the nearest neighbours are listed, so longer bonds may be left out.", "A shallow level's depth isn't the hybrid's own, since the model takes its mass and permittivity from the study in r²SCAN."], "caution": "Some of these results are doubtful; see the notes after them.", "structure": {"cell": {"a": 4.214, "c": 7.271}, "sites": [["Sr", "1a", 0, 0, 0], ["Zn", "2d", "1/3", "2/3", 0.3713], ["As", "2d", "1/3", "2/3", 0.7278]], "relaxed_in": "r²SCAN", "starting_structure": "a calculated one from the Materials Project"}, "values": {"host_band_gap_eV": 1.14, "stable_charges": [1, 0], "transition_levels": [{"charges": "+1/0", "above_valence_band_eV": 1.14, "below_conduction_band_eV": 0.0, "kind": "shallow donor"}]}, "ground_state": {"method": "r²SCAN", "program": "our DFT code", "energy_above_hull_meV_per_atom": 0, "magnetic_order": "none"}, "notes_on_the_results": {"notes": ["VASP then ran HSE06 on two of the defect's structures and on the perfect cell, with the atoms held. Those are the states that were stable in r²SCAN or might become so, with any other spin that lay lowest in PBEsol but that neither of the two could hold, and the hybrid hasn't tested any other charge. The valence-band top is the perfect cell's highest level, moved by r²SCAN's step from its k-point to the true top, and the gap of 1.1 eV is HSE06's by our DFT code.", "As the Fermi level rises through the gap, the defect's charge goes from +1 to 0. (+1/0) is shallow: no deeper state of its electron was found, and a hydrogen-like model with a calculated band mass of 0.18 free-electron masses binds it by under 0.01 eV. No negative state was found to be stable in the gap.", "Counting from the valence-band top, the study from r²SCAN's energies, in the same gap, has (+1/0) shallow, under 0.01 eV from the conduction-band bottom by a hydrogen-like model.", "At a charge of +1, it has 6 As at 3.06 to 3.12 Å and 6 Zn at 3.62 Å, where Sr had 6 As at 3.14 Å and 6 Zn at 3.63 Å.", "Where La has a partly filled d or f shell, its levels are less sure, since its structures and spins come from semilocal functionals, and a hybrid too can misplace such a shell. At a charge of −1 the extra electrons spread widely from each of the search's usual starting structures that settled in PBEsol, whose conduction band lies too low. So four distorted starting structures were relaxed again at a k-point where that band lies 0.09 eV higher. None gave a settled structure with those electrons localised in the gap. A DX centre isn't ruled out.", "The remaining notes are on the crystal's structure and ground state.", "Learned potentials relaxed some other structures of this formula and put them higher, and DFT didn't calculate them, so one may still be lower.", "At its size, the gap in r²SCAN is typically 20 to 40% too narrow, by our tests, and can be under half the real one."]}, "run_times": {"this_property": ["Our DFT code, r²SCAN single point (5 atoms, 144 k-points): 5 s on 4 vCPUs (Intel Xeon 6975P-C).", "Our DFT code, HSE06 single point with band energies (5 atoms, 196 k-points, bands at 2 k-points): 94 s on 16 vCPUs (AMD EPYC 7R43).", "Our DFT code, r²SCAN single point with band energies (5 atoms, 196 k-points, bands at 4 k-points): 3 s on 4 vCPUs (Intel Xeon 6975P-C).", "Our DFT code, r²SCAN DFPT Γ-point phonons, permittivity and Born charges with their ground state (5 atoms, 375 k-points, further k-points of its own for the field's response): 43 s on 16 vCPUs (AMD EPYC).", "pydefect, finite-size charge corrections, 11 runs: 2 to 5 s each on 4 vCPUs, summing to 39 s.", "Its runs, timed or not, include those on the perfect crystal, and the semilocal search for the defect's structures."]}}